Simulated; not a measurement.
{"formula": "La4SiBiN", "space_group": "Cmcm", "property": "plasma frequency and Fermi velocity", "method": {"name": "r²SCAN+rVV10", "program": "The DFT code and BoltzTraP2 26.3.1", "known_error": "In our tests on 28 metals, its plasma frequencies missed the measured ones by 13% in the median and were mostly too high, most of all in the magnets Fe and FeSn, at 1.7 and 2.6 times the measured."}, "notes": ["BoltzTraP2 interpolated the bands from 240 irreducible k-points. The sums over the Fermi surface are at 300 K, without spin–orbit coupling. The plasma frequency is Drude's, unscreened. All electrons are taken to have one mean free path λ, which isn't calculated. Correlations that make electrons heavier are left out.", "These are the figures of the magnetic order that is given, and can change much with that order.", "The remaining notes are on the crystal's structure and ground state.", "r²SCAN+rVV10 can give a metal moments that are too large, or that the real one lacks, and can choose the wrong order."], "values": {"plasma_frequency_eV": 2.17, "rms_fermi_velocity_1e5_m_per_s": 3.24, "resistivity_times_mean_free_path_1e-16_ohm_m2": 36.0, "lowest_plasma_frequency_eV": 1.58, "highest_plasma_frequency_eV": 2.46, "resistivity_times_mean_free_path_along_best_axis_1e-16_ohm_m2": 29.9, "resistivity_times_mean_free_path_along_worst_axis_1e-16_ohm_m2": 59.6, "spin_polarisation_of_current_percent": 3}, "structure": {"cell": {"a": 6.81, "b": 17.468, "c": 6.803}, "sites": [["La", "4c", 0, 0.0646, 0.25], ["La", "4c", 0, 0.4158, 0.25], ["La", "8d", 0.25, 0.25, 0], ["Si", "4c", 0, 0.8852, 0.25], ["Bi", "4c", 0, 0.6081, 0.25], ["N", "4c", 0, 0.2794, 0.25]], "relaxed_in": "r²SCAN+rVV10", "starting_structure": "a calculated one from the Alexandria database"}, "ground_state": {"method": "r²SCAN+rVV10", "program": "dft", "energy_above_hull_meV_per_atom": 88, "magnetic_order": "ferromagnetic"}, "notes_on_the_results": {"notes": ["The plasma frequency is 2.46 eV along c, 2.37 along a and 1.58 along b, with a root mean square of 2.17.", "The resistivity times λ is 29.9 × 10⁻¹⁶ Ω m² along c, 30.2 along a and 59.6 along b, with a harmonic mean of 36.0.", "The mean plasma frequency is 1.56 eV for the majority spin and 1.52 eV for the minority spin, which add in squares. In these sums the two spins have 0.35 and 0.15 states per eV and atom, with root-mean-square velocities of 2.78 and 4.14 × 10⁵ m/s. With one relaxation time, the current's spin polarisation is 3%, in favour of the majority spin."]}, "run_times": {"this_property": ["r²SCAN+rVV10 single point with band energies, 5 runs (14 atoms, 200 k-points, spin-polarised): from 51 s (bands at 42 k-points) to 3.2 min (bands at 240 k-points) on 16 vCPUs, summing to 8.9 min.", "BoltzTraP2, band interpolation and Boltzmann transport, 3 runs (14 atoms, 16 bands): from 4 s (102 irreducible k-points) to 8 s (240 irreducible k-points) on 4 vCPUs (AMD EPYC), summing to 17 s.", "Together these used 2.4 vCPU-hours."]}}